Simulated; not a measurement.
{"formula": "K2Se2O7", "space_group": "C2/c", "property": "Raman spectrum", "method": {"name": "harmonic modes at Γ, from force constants, Born charges and Raman tensors by perturbation theory in r²SCAN, with Placzek's formula for a powder's areas at 532 nm and 300 K, off resonance", "program": "The DFT code, with our own scripts for the modes, their symmetries and their areas", "known_error": "In our tests on 40 insulators, half of 110 measured Raman lines were met within 1.4%, and nine in ten within 7%; the line of largest area was the one that is measured strongest in 8 of 10 crystals (whose spectra we took from memory), and no efficiency was set against a measured one."}, "notes": ["Strongest means of largest area. Widths aren't calculated, and a narrow line may stand taller.", "Only a few kinds of bond are examined in naming a mode's motion, so it may also stretch others.", "The remaining notes are on the crystal's structure and ground state.", "The gap in r²SCAN is typically 20 to 30% too narrow, by our tests."], "caution": "The crystal's structure or ground state is in some doubt; see the notes after the results.", "structure": {"cell": {"a": 12.833, "b": 7.536, "c": 7.499, "beta": 93.84}, "sites": [["K", "8f", 0.1454, 0.1469, 0.3668], ["Se", "8f", 0.1064, 0.321, 0.8717], ["O", "4e", 0, 0.5655, 0.25], ["O", "8f", 0.0557, 0.1988, 0.0216], ["O", "8f", 0.1632, 0.2001, 0.7279], ["O", "8f", 0.174, 0.4889, 0.9462]], "relaxed_in": "r²SCAN", "starting_structure": "a calculated one from the Materials Project"}, "values": {"lines_allowed_by_symmetry": 33, "strongest_line_cm-1": 901, "strongest_line_percent_of_area": 31, "strongest_line_efficiency_1e-9_per_cm_per_sr": 150, "total_efficiency_1e-9_per_cm_per_sr": 480, "lines": [{"frequency_cm-1": 27, "symmetry": "Bg", "area_percent_of_strongest": null, "kinetic_energy_and_motion": "O 45%, Se 32%, K 23%"}, {"frequency_cm-1": 51, "symmetry": "Bg", "area_percent_of_strongest": 2, "kinetic_energy_and_motion": "Se 52%, O 34%; shifts Se₂O₇ groups"}, {"frequency_cm-1": 67, "symmetry": "Ag", "area_percent_of_strongest": 2, "kinetic_energy_and_motion": "Se 37%, O 34%, K 30%"}, {"frequency_cm-1": 73, "symmetry": "Bg", "area_percent_of_strongest": "<1", "kinetic_energy_and_motion": "Se 53%, O 46%; shifts Se₂O₇ groups"}, {"frequency_cm-1": 75, "symmetry": "Ag", "area_percent_of_strongest": 5, "kinetic_energy_and_motion": "O 69%, Se 22%"}, {"frequency_cm-1": 80, "symmetry": "Ag", "area_percent_of_strongest": 4, "kinetic_energy_and_motion": "O 48%, Se 30%, K 21%"}, {"frequency_cm-1": 95, "symmetry": "Bg", "area_percent_of_strongest": 2, "kinetic_energy_and_motion": "O 58%, K 28%; turns Se₂O₇ groups"}, {"frequency_cm-1": 104, "symmetry": "Bg", "area_percent_of_strongest": "<1", "kinetic_energy_and_motion": "K 67%, O 32%"}, {"frequency_cm-1": 107, "symmetry": "Ag", "area_percent_of_strongest": 3, "kinetic_energy_and_motion": "K 60%, O 30%"}, {"frequency_cm-1": 113, "symmetry": "Ag", "area_percent_of_strongest": 1, "kinetic_energy_and_motion": "K 77%"}, {"frequency_cm-1": 123, "symmetry": "Bg", "area_percent_of_strongest": "<1", "kinetic_energy_and_motion": "K 54%, O 42%"}, {"frequency_cm-1": 146, "symmetry": "Bg", "area_percent_of_strongest": "<1", "kinetic_energy_and_motion": "O 63%, K 32%"}, {"frequency_cm-1": 150, "symmetry": "Ag", "area_percent_of_strongest": 6, "kinetic_energy_and_motion": "O 48%, K 36%, Se 17%; bends Se₂O₇ groups"}, {"frequency_cm-1": 154, "symmetry": "Bg", "area_percent_of_strongest": 1, "kinetic_energy_and_motion": "K 79%"}, {"frequency_cm-1": 164, "symmetry": "Ag", "area_percent_of_strongest": 2, "kinetic_energy_and_motion": "K 65%, O 24%"}, {"frequency_cm-1": 221, "symmetry": "Ag", "area_percent_of_strongest": 22, "kinetic_energy_and_motion": "O 91%; bends Se₂O₇ groups"}, {"frequency_cm-1": 228, "symmetry": "Bg", "area_percent_of_strongest": 11, "kinetic_energy_and_motion": "O 85%; bends Se₂O₇ groups"}, {"frequency_cm-1": 231, "symmetry": "Ag", "area_percent_of_strongest": 51, "kinetic_energy_and_motion": "O 76%, Se 24%; bends Se₂O₇ groups"}, {"frequency_cm-1": 316, "symmetry": "Bg", "area_percent_of_strongest": 2, "kinetic_energy_and_motion": "O 98%; bends Se₂O₇ groups"}, {"frequency_cm-1": 351, "symmetry": "Ag", "area_percent_of_strongest": 5, "kinetic_energy_and_motion": "O 80%, Se 20%; bends Se₂O₇ groups"}, {"frequency_cm-1": 368, "symmetry": "Bg", "area_percent_of_strongest": 4, "kinetic_energy_and_motion": "O 77%, Se 23%; bends Se₂O₇ groups"}, {"frequency_cm-1": 376, "symmetry": "Ag", "area_percent_of_strongest": 17, "kinetic_energy_and_motion": "O 92%; bends Se₂O₇ groups"}, {"frequency_cm-1": 380, "symmetry": "Bg", "area_percent_of_strongest": 3, "kinetic_energy_and_motion": "O 77%, Se 23%; bends Se₂O₇ groups"}, {"frequency_cm-1": 398, "symmetry": "Bg", "area_percent_of_strongest": 10, "kinetic_energy_and_motion": "O 83%, Se 17%; bends Se₂O₇ groups"}, {"frequency_cm-1": 421, "symmetry": "Ag", "area_percent_of_strongest": 4, "kinetic_energy_and_motion": "O 67%, Se 33%; bends Se₂O₇ groups"}, {"frequency_cm-1": 544, "symmetry": "Ag", "area_percent_of_strongest": 25, "kinetic_energy_and_motion": "O 79%, Se 21%; stretches Se–O symmetrically"}, {"frequency_cm-1": 622, "symmetry": "Bg", "area_percent_of_strongest": 9, "kinetic_energy_and_motion": "O 92%; stretches Se–O antisymmetrically"}, {"frequency_cm-1": 881, "symmetry": "Bg", "area_percent_of_strongest": "<1", "kinetic_energy_and_motion": "O 98%; stretches Se–O symmetrically"}, {"frequency_cm-1": 901, "symmetry": "Ag", "area_percent_of_strongest": 100, "kinetic_energy_and_motion": "O 95%; stretches Se–O symmetrically"}, {"frequency_cm-1": 927, "symmetry": "Ag", "area_percent_of_strongest": 2, "kinetic_energy_and_motion": "O 78%, Se 22%; stretches Se–O antisymmetrically"}, {"frequency_cm-1": 939, "symmetry": "Bg", "area_percent_of_strongest": 10, "kinetic_energy_and_motion": "O 77%, Se 23%; stretches Se–O antisymmetrically"}, {"frequency_cm-1": 957, "symmetry": "Ag", "area_percent_of_strongest": 13, "kinetic_energy_and_motion": "O 77%, Se 23%; stretches Se–O antisymmetrically"}, {"frequency_cm-1": 960, "symmetry": "Bg", "area_percent_of_strongest": 11, "kinetic_energy_and_motion": "O 78%, Se 22%; stretches Se–O antisymmetrically"}], "optical_modes_by_where_symmetry_allows_them": {"Raman": "16Ag + 17Bg", "infrared": "15Au + 15Bu"}, "mean_electronic_permittivity": 2.5}, "ground_state": {"method": "r²SCAN", "program": "dft", "energy_above_hull_meV_per_atom": 0, "magnetic_order": "none"}, "notes_on_the_results": {"notes": ["Its lines under 50 cm⁻¹ aren't counted among the strongest, in the shares or in the efficiencies. They lie close to the laser's own line, and their areas go nearly as the inverse square of an unsure frequency. As calculated, and in percent of the strongest line above 50 cm⁻¹, the area is 40 at 27 cm⁻¹.", "In the vibration at 901 cm⁻¹, with the largest move of an atom taken as 0.1 Å, the first-order changes of length include −0.02 to +0.11 Å for Se–O (1.61 to 1.81 Å long, and changing most at 1.62) and −0.07 to 0.00 Å for K–O (2.73 to 3.10 Å long, and changing most at 2.79).", "For the three strongest lines above 50 cm⁻¹, the sites with at least 15% of the kinetic energy are: O2 (45%), O4 (25%) and O3 (25%) in the Ag line at 901 cm⁻¹; O4 (69%) and Se (24%) in the Ag line at 231 cm⁻¹; O1 (66%) and Se (21%) in the Ag line at 544 cm⁻¹. An element's sites are numbered in the structure's order.", "A separate calculation of its harmonic spectrum, by frozen waves, found no imaginary mode at its own wavevectors.", "The remaining notes are on the crystal's structure and ground state.", "Learned potentials relaxed some other structures of this formula and put them higher, and DFT didn't calculate them, so one may still be lower."]}, "run_times": {"this_property": ["r²SCAN DFPT Γ-point phonons, permittivity and Born charges with their ground state (22 atoms, 3×3×3 k-mesh, further k-points of its own for the field's response): 54 s on 16 vCPUs (AMD EPYC).", "r²SCAN DFPT Raman tensors and χ⁽²⁾ with their ground state (22 atoms, 3×3×3 k-mesh, further k-points of its own for the field's response): 30 s on 16 vCPUs (AMD EPYC).", "Together these used 22 vCPU-minutes."]}}